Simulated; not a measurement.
{"formula": "Mg(HSeO3)2", "space_group": "P2_1/c", "property": "band gap", "method": {"name": "HSE06, without phonons or spin–orbit coupling, but for the values that name the coupling", "program": "dft"}, "notes": ["Coordinates of k are in the reciprocal axes of the conventional cell."], "values": {"band_gap_eV": 5.95, "gap_type": "indirect", "valence_top_at": "zone-boundary point k = (0.5, 0.5, 0)", "conduction_bottom_at": "zone-boundary point k = (0.5, 0, 0)", "least_direct_gap_eV": 6.12, "least_direct_gap_at": "zone-boundary point k = (0.5, 0, 0)", "band_gap_with_spin_orbit_eV": 5.94}, "structure": {"cell": {"a": 5.575, "b": 5.259, "c": 10.552, "beta": 120.9}, "sites": [["Mg", "2a", 0, 0, 0], ["H", "4e", 0.2968, 0.0394, 0.5273], ["Se", "4e", 0.3226, 0.6824, 0.3348], ["O", "4e", 0.1745, 0.5753, 0.7202], ["O", "4e", 0.2572, 0.7527, 0.9714], ["O", "4e", 0.3141, 0.2165, 0.5677]], "relaxed_in": "r²SCAN", "starting_structure": "a calculated one from the Materials Project"}, "ground_state": {"method": "r²SCAN", "program": "dft", "energy_above_hull_meV_per_atom": 0, "band_gap_eV": 4.89, "magnetic_order": "none"}, "notes_on_the_results": {"notes": ["The gap with spin–orbit coupling is HSE06's, less the 0.01 eV that the coupling takes from the gap in r²SCAN on this structure."], "on_the_method": {"known_error": "In our tests on crystals other than halides to which it gave 4 to 6 eV, HSE06 missed 14 measured band gaps by 0.4 eV on average, nearly always too narrow, and 28 edges of absorption by as much, either way."}}, "run_times": {"this_property": ["HSE06 single point with band energies (22 atoms, 18 k-points, bands at 6 k-points): 24 s on 16 vCPUs (AMD EPYC).", "r²SCAN+SOC single point with band energies (22 atoms, 36 k-points, with a search for the band edges over many further k-points): 15 s on 16 vCPUs (AMD EPYC).", "Together these used 10 vCPU-minutes.", "Of these, the runs added for a study of the band edges with spin–orbit coupling (methods run: r²SCAN+SOC) used 4.0 vCPU-minutes.", "A calculation may also rest on runs that weren't added for it."]}}